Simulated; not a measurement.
{"material": "amorphous SiO₂/largely crystalline HfO₂ with an oxide layer of 75% Nd and 25% Mo", "family": "dipole layers between amorphous silica and largely crystalline hafnia", "design": {"dopant": "Nd", "codopant": "Mo", "share": 25}, "added_cations_1e14_per_cm2": {"Mo": 1.81, "Nd": 5.44}, "method": "Learned potentials made this structure. NEP89 quenched the two films, and PET-MAD relaxed them, and then, with every mass set to 25 u, melted the middle of the stack at 5000 K, held it at 3200 K for 4.5 ps, cooled it to 1400 K in 9 ps and then to 100 K, and relaxed it. r²SCAN in our DFT code at 500 eV (PAW, Γ point, dipole correction) then relaxed it for up to 12 steps, towards 0.12 eV/Å. Atoms tagged 0 stayed where the potentials put them, and those tagged 2 moved as one body. The undoped stacks' and crystalline oxides' values were calculated beforehand in our DFT code, with the same PAW files. A threshold shift is the vacuum step of a blank, which is the same stack with a layer of HfO₂, less this stack's. The learned potential is poor for open 4f shells, so it melted La in place of Nd, and only the DFT relaxation tells the two apart. There Nd is trivalent, with its 4f electrons held in the core, so their levels are left out of the gap.", "check_against_measurements": "This method missed its check: for six elements, differences between mean shifts were 0.32 V off, where 0.25 was allowed and predicting no change gives 0.44. That supports a large change's direction, and not its size. The other quantities are unchecked. No measured shift was compared for Mo. No measured shift was compared for Nd.", "limits": "There is no silicon channel, gate metal or fixed charge, and the layer was put at the interface by hand. The potentials have no explicit long-range electrostatics. PET-MAD's energies favour large dipoles more than r²SCAN's do, so it probably exaggerates differences between layers. The slab's free faces can set its gap. The melt's height is fixed by an assumed volume for each oxide, which the added thickness mostly repeats.", "note": "This is one small glass. Its step scatters from glass to glass by 0.6 to 1.2 V, depending on the layer, so only the mean of many is a prediction. A state's shares are as our DFT code divides it among the atoms, and another division would give other shares.", "caution": "Some of these results are doubtful; see the notes after them.", "zero_of_the_shifts": "The blank only adds HfO₂ to HfO₂, which should shift nothing, yet its vacuum step lies 0.26 ± 0.05 V from that of the stack with no layer, for an unknown cause. So the zero of these shifts is unsure by about that much, and those from the blank were mostly more negative than the measured ones.", "threshold_shift_of_all_cells_V": {"mean": -0.444, "standard_error": 0.076, "cells": 126, "mean_from_the_stack_with_no_layer": -0.181}, "r2SCAN": {"vacuum_step_hafnia_less_silica_eV": -1.424, "slab_gap_eV": 3.117, "highest_filled_state_shares": {"O": 0.95, "Si": 0.03, "Hf": 0.0, "Nd": 0.01, "Mo": 0.0}, "lowest_empty_state_shares": {"O": 0.4, "Si": 0.0, "Hf": 0.03, "Nd": 0.01, "Mo": 0.55}, "threshold_shift_V": 0.158, "largest_force_left_eV_per_angstrom": 0.112, "dopants": {"Mo": {"effective_coordination_number": 3.91, "oxygen_bond_angstrom": 1.779, "share_of_its_oxygens_on_Si": 0.0, "share_of_its_oxygens_on_Hf": 0.5}, "Nd": {"effective_coordination_number": 5.94, "oxygen_bond_angstrom": 2.414, "share_of_its_oxygens_on_Si": 0.39, "share_of_its_oxygens_on_Hf": 0.58}}, "Si_O_Si_bridges": 42, "oxygens_on_one_Si": 12, "O_O_bonds": 0}, "structure_from_the_learned_potentials": {"cell_angstrom": [10.5, 10.5, 30.0], "elements": "O O Si O O O O O O Si Si O Si Si Si O O O Si O O O Si O O O Si Si O O Si O O O Si O Si O O Si O O O O O Si O Si O Si Si O O Si Si Si O O O O O Si O O O O Si Si O O O O Hf O O Hf Hf O O Hf O O O Hf O O O O O O O O O Hf O O O Hf Hf O O Hf O Hf O O Hf O Hf O Hf O O O Hf O Hf Hf O O O O O Hf Hf O Hf Hf Hf Hf O O O O O O Hf O O O O Hf O O Nd O O O O Nd O O O O Nd Nd Nd O Mo O Nd O O O Mo O O", "tags": "01111011100000101111101111100001011011100010001001100011011011101101010121122121111122211211222211222111122221212111122222112112111111221122222211111111111111111111111", "positions_angstrom": [[4.499, 5.243, 8.161], [2.131, 2.614, 9.61], [7.649, 6.506, 9.912], [8.856, 9.884, 10.969], [5.309, 10.193, 14.092], [5.368, 9.921, 7.99], [2.621, 6.247, 12.992], [7.336, 8.128, 9.753], [8.671, 6.319, 11.137], [0.792, 3.009, 8.811], [7.914, 2.068, 6.536], [8.447, 5.785, 8.67], [2.76, 0.124, 5.796], [0.438, 2.083, 6.026], [9.104, 0.076, 14.406], [2.792, 8.955, 5.383], [2.582, 3.881, 11.875], [8.652, 9.814, 15.772], [0.847, 2.073, 15.443], [5.143, 7.57, 13.583], [10.148, 9.789, 13.34], [0.823, 3.657, 5.641], [2.854, 10.239, 11.172], [6.5, 0.408, 9.944], [6.273, 9.317, 11.853], [10.161, 1.534, 11.84], [3.17, 2.821, 10.799], [3.788, 9.513, 8.184], [1.086, 4.467, 8.092], [6.609, 2.054, 5.531], [2.963, 7.455, 6.214], [3.552, 5.891, 10.52], [4.731, 3.863, 5.906], [7.768, 2.632, 11.284], [4.753, 5.107, 9.759], [4.02, 1.155, 5.378], [2.372, 5.508, 11.591], [0.557, 3.623, 15.772], [3.569, 9.338, 12.319], [8.201, 5.135, 7.213], [9.337, 1.757, 5.783], [6.716, 5.608, 6.644], [7.884, 0.547, 13.538], [8.079, 3.522, 7.241], [2.84, 0.066, 7.415], [6.01, 0.874, 8.406], [6.213, 5.727, 10.114], [5.057, 2.26, 6.064], [9.622, 5.495, 6.443], [10.177, 10.432, 11.789], [9.34, 2.838, 11.246], [3.342, 8.028, 7.691], [1.396, 0.926, 5.336], [5.08, 5.308, 6.631], [3.662, 2.309, 15.461], [9.981, 5.719, 11.911], [7.493, 1.018, 7.727], [1.215, 10.044, 11.287], [0.888, 5.835, 11.019], [1.676, 6.366, 6.23], [4.589, 3.517, 10.285], [5.09, 9.038, 12.981], [9.984, 3.028, 9.735], [4.261, 6.503, 5.833], [3.397, 9.708, 9.751], [9.784, 4.124, 12.131], [0.707, 5.04, 6.58], [7.275, 9.542, 10.593], [0.707, 1.94, 7.608], [3.423, 1.309, 11.399], [5.08, 1.998, 7.677], [9.48, 9.128, 18.326], [9.053, 4.748, 23.125], [5.398, 10.289, 21.023], [7.139, 10.496, 18.636], [3.802, 2.162, 24.23], [7.302, 2.162, 24.232], [2.412, 8.914, 16.115], [5.551, 6.111, 24.605], [2.578, 0.004, 17.391], [2.138, 9.924, 21.068], [1.366, 6.195, 18.263], [8.812, 9.96, 20.996], [0.357, 9.512, 20.12], [0.298, 8.885, 22.849], [9.054, 3.306, 24.654], [3.801, 8.884, 22.846], [2.739, 7.525, 19.894], [10.139, 7.638, 20.451], [3.806, 6.162, 22.647], [0.583, 3.845, 18.906], [2.076, 5.162, 20.989], [7.296, 8.883, 22.847], [9.046, 9.997, 23.132], [7.3, 6.164, 22.647], [9.047, 0.862, 24.605], [1.568, 9.21, 18.542], [0.408, 5.856, 20.058], [5.549, 10.001, 23.135], [7.306, 3.634, 22.839], [2.051, 3.304, 24.648], [0.175, 2.697, 20.457], [8.681, 3.379, 16.815], [2.894, 7.421, 17.507], [9.319, 4.648, 20.861], [0.302, 6.165, 22.645], [5.554, 4.75, 23.124], [5.55, 0.866, 24.611], [0.298, 7.408, 24.235], [8.402, 2.342, 19.932], [3.8, 7.408, 24.235], [7.06, 5.934, 19.302], [9.046, 8.552, 24.659], [5.498, 4.778, 21.042], [5.93, 5.904, 17.605], [5.221, 7.672, 20.529], [7.051, 3.969, 19.911], [0.3, 2.161, 24.229], [2.049, 6.109, 24.601], [3.804, 3.633, 22.837], [2.05, 0.862, 24.602], [0.298, 0.914, 22.646], [7.527, 3.269, 14.291], [7.192, 0.756, 20.422], [7.296, 7.408, 24.236], [2.096, 2.521, 20.896], [1.654, 4.511, 17.121], [2.049, 9.996, 23.13], [3.862, 9.17, 20.053], [3.938, 6.04, 20.507], [6.806, 1.567, 16.329], [3.261, 3.469, 16.567], [5.784, 2.339, 20.402], [2.308, 6.081, 15.935], [3.808, 0.914, 22.648], [2.05, 8.551, 24.658], [3.868, 1.745, 20.764], [4.211, 9.051, 18.067], [7.297, 0.914, 22.649], [0.302, 3.634, 22.835], [5.547, 8.555, 24.664], [2.054, 4.748, 23.124], [9.05, 6.111, 24.603], [5.552, 3.308, 24.65], [1.249, 7.774, 14.194], [6.301, 5.016, 15.831], [7.244, 7.622, 17.091], [9.35, 6.408, 18.311], [1.066, 1.246, 16.86], [6.263, 1.777, 12.742], [2.252, 1.937, 14.636], [4.696, 7.092, 16.446], [4.049, 0.95, 16.289], [3.506, 0.698, 19.177], [9.054, 1.03, 17.6], [7.625, 7.671, 20.6], [4.349, 5.671, 14.542], [4.78, 2.928, 14.481], [7.158, 3.295, 15.987], [4.107, 5.699, 18.502], [5.893, 9.713, 16.301], [10.194, 6.551, 13.245], [6.369, 3.858, 18.059], [0.089, 0.957, 19.518], [9.075, 7.746, 17.251], [10.112, 7.434, 15.895], [9.995, 1.377, 14.898]]}, "structure_after_r2SCAN": {"cell_angstrom": [10.5, 10.5, 30.0], "elements": "O O Si O O O O O O Si Si O Si Si Si O O O Si O O O Si O O O Si Si O O Si O O O Si O Si O O Si O O O O O Si O Si O Si Si O O Si Si Si O O O O O Si O O O O Si Si O O O O Hf O O Hf Hf O O Hf O O O Hf O O O O O O O O O Hf O O O Hf Hf O O Hf O Hf O O Hf O Hf O Hf O O O Hf O Hf Hf O O O O O Hf Hf O Hf Hf Hf Hf O O O O O O Hf O O O O Hf O O Nd O O O O Nd O O O O Nd Nd Nd O Mo O Nd O O O Mo O O", "tags": "01111011100000101111101111100001011011100010001001100011011011101101010121122121111122211211222211222111122221212111122222112112111111221122222211111111111111111111111", "positions_angstrom": [[4.499, 5.243, 8.161], [2.133, 2.6, 9.601], [7.659, 6.558, 9.894], [8.894, 9.946, 10.943], [5.376, 10.335, 14.018], [5.368, 9.921, 7.99], [2.632, 6.365, 12.903], [7.366, 8.187, 9.722], [8.667, 6.395, 11.125], [0.792, 3.009, 8.811], [7.914, 2.068, 6.536], [8.447, 5.785, 8.67], [2.76, 0.124, 5.796], [0.438, 2.083, 6.026], [9.132, 0.388, 14.324], [2.792, 8.955, 5.383], [2.527, 3.962, 11.811], [8.646, 10.243, 15.744], [0.864, 2.464, 15.235], [5.179, 7.657, 13.421], [10.167, 9.993, 13.344], [0.823, 3.657, 5.641], [2.874, 10.322, 11.162], [6.513, 0.468, 9.937], [6.302, 9.407, 11.814], [10.148, 1.648, 11.788], [3.161, 2.886, 10.788], [3.788, 9.513, 8.184], [1.086, 4.467, 8.092], [6.609, 2.054, 5.531], [2.963, 7.455, 6.214], [3.547, 5.955, 10.465], [4.731, 3.863, 5.906], [7.758, 2.792, 11.192], [4.762, 5.157, 9.753], [4.02, 1.155, 5.378], [2.359, 5.589, 11.531], [0.64, 4.039, 15.486], [3.567, 9.442, 12.336], [8.201, 5.135, 7.213], [9.337, 1.757, 5.783], [6.716, 5.608, 6.644], [7.905, 0.775, 13.437], [8.079, 3.522, 7.241], [2.84, 0.066, 7.415], [6.01, 0.874, 8.406], [6.214, 5.79, 10.106], [5.057, 2.26, 6.064], [9.622, 5.495, 6.443], [10.187, 10.551, 11.761], [9.332, 2.961, 11.212], [3.342, 8.028, 7.691], [1.396, 0.926, 5.336], [5.08, 5.308, 6.631], [3.677, 2.677, 15.166], [9.999, 5.831, 11.885], [7.493, 1.018, 7.727], [1.232, 10.14, 11.289], [0.883, 5.923, 10.951], [1.676, 6.366, 6.23], [4.593, 3.575, 10.299], [5.129, 9.158, 12.943], [9.974, 3.095, 9.702], [4.261, 6.503, 5.833], [3.401, 9.743, 9.752], [9.803, 4.23, 12.108], [0.707, 5.04, 6.58], [7.308, 9.602, 10.572], [0.707, 1.94, 7.608], [3.464, 1.382, 11.388], [5.08, 1.998, 7.677], [9.58, 9.658, 18.139], [9.114, 5.31, 22.889], [5.423, 10.84, 20.783], [7.203, 10.931, 18.454], [3.862, 2.723, 23.995], [7.362, 2.724, 23.997], [2.418, 9.297, 15.897], [5.611, 6.672, 24.37], [2.621, 0.416, 17.116], [2.212, 10.437, 20.84], [1.452, 6.622, 18.006], [8.847, 10.473, 20.775], [0.409, 10.01, 19.908], [0.358, 9.446, 22.613], [9.115, 3.868, 24.419], [3.862, 9.446, 22.61], [2.827, 8.003, 19.595], [10.171, 8.129, 20.228], [3.866, 6.724, 22.411], [0.644, 4.306, 18.662], [2.117, 5.698, 20.751], [7.356, 9.444, 22.612], [9.107, 10.558, 22.896], [7.36, 6.726, 22.411], [9.108, 1.424, 24.369], [1.653, 9.723, 18.369], [0.458, 6.364, 19.773], [5.61, 10.562, 22.9], [7.366, 4.196, 22.603], [2.111, 3.865, 24.413], [0.272, 3.189, 20.245], [8.838, 3.76, 16.568], [2.994, 7.834, 17.254], [9.367, 5.144, 20.624], [0.362, 6.726, 22.41], [5.615, 5.312, 22.888], [5.611, 1.427, 24.376], [0.359, 7.969, 24.0], [8.472, 2.819, 19.658], [3.86, 7.97, 23.999], [7.158, 6.477, 19.112], [9.106, 9.114, 24.424], [5.583, 5.325, 20.826], [6.062, 6.362, 17.386], [5.282, 8.208, 20.314], [7.178, 4.511, 19.742], [0.36, 2.722, 23.993], [2.11, 6.67, 24.366], [3.864, 4.194, 22.601], [2.11, 1.423, 24.366], [0.358, 1.475, 22.41], [7.534, 3.517, 14.103], [7.239, 1.284, 20.191], [7.357, 7.97, 24.0], [2.201, 3.032, 20.637], [1.697, 4.91, 16.876], [2.11, 10.557, 22.894], [3.903, 9.667, 19.784], [4.01, 6.54, 20.271], [6.851, 2.009, 16.251], [3.326, 3.911, 16.221], [5.86, 2.882, 20.181], [2.354, 6.483, 15.697], [3.868, 1.475, 22.412], [2.11, 9.113, 24.422], [3.961, 2.221, 20.478], [4.28, 9.506, 17.791], [7.358, 1.476, 22.413], [0.362, 4.195, 22.599], [5.607, 9.117, 24.428], [2.114, 5.309, 22.888], [9.111, 6.672, 24.368], [5.613, 3.87, 24.414], [1.343, 8.0, 14.008], [6.38, 5.376, 15.627], [7.283, 8.124, 16.87], [9.434, 6.976, 18.046], [1.099, 1.714, 16.694], [6.274, 1.983, 12.648], [2.25, 2.239, 14.415], [4.754, 7.447, 16.232], [4.112, 1.373, 16.041], [3.58, 1.176, 18.892], [9.126, 1.504, 17.457], [7.666, 8.221, 20.414], [4.353, 5.886, 14.454], [4.753, 3.256, 14.121], [7.276, 3.696, 15.809], [4.238, 6.108, 18.308], [6.012, 10.229, 16.236], [10.253, 6.715, 13.174], [6.568, 4.356, 17.884], [0.149, 1.455, 19.327], [9.126, 8.327, 17.004], [10.199, 8.018, 15.674], [10.012, 1.715, 14.758]]}, "notes_on_the_results": {"known_limit": "Where our DFT code holds a lanthanide's 4f shell in the core, it uses pslibrary's PAW files with an added f projector. That projector was set by agreement with VASP, so a repeat in VASP isn't wholly independent. "}, "run_times": ["melt and quench of 2 cells with the learned potential PET-MAD, 64 runs (167 atoms): 3,159 to 6,174 s each on 4 vCPUs (AMD EPYC).", "r²SCAN relaxation in our DFT code, 128 runs (167 atoms): 173 to 892 s each on 16 vCPUs (AMD EPYC, Intel Xeon).", "HSE06 single point in our DFT code, 4 runs (167 atoms): 528 to 905 s each on 16 vCPUs (AMD EPYC)."]}